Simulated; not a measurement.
{"subject": "Diffusion of Rh along the Σ11 (113)[1-10] symmetric tilt boundary of Ir (fcc)", "series": ["Solutes and the host's own atoms diffusing along the Σ11 (113)[1-10] symmetric tilt boundary of Ir (fcc), in which the moving element changes", "Diffusion of Rh along grain boundaries of Ir (fcc), in which the boundary changes", "Diffusion of Rh along the Σ11 (113)[1-10] symmetric tilt boundary of metals, in which the host changes"], "method": "Plane-wave PAW r²SCAN, at a cutoff of 570 eV, with no spin–orbit coupling, zero-point energy, tunnelling or entropy. The periodic cell has 154 sites and one defect, 9.0 Å from its images. Its size is fixed, as are the atoms at its second boundary, 12.9 Å away. The perfect crystal's cell has 108 sites, and meshes that are about as dense. A learned potential proposed the defect's forms and the hops between them, some of several atoms at once, within about 4.5 Å of the boundary. An optimiser of ours then relaxed on r²SCAN's forces the forms that might be lowest, and the forms and saddles of the lowest routes, aiming at 0.03 eV/Å, on 4 k-points and with a Gaussian smearing of 0.25 eV. Those runs had no spin. It passed by those of the host's hops that the potential, corrected by the case's DFT results, put about 0.3 eV or more under their route's top. Hops in which atoms pass from site to site in a ring round the cell were left out. Each relaxed hop was traced from end to end, in steps that move no atom by more than about 1 Å, so a short one may have no points but its ends and its top. No frequencies were calculated. Each energy is a single point on 28 k-points, with a search for lower electronic states, extrapolated from a smearing of 0.15 eV. There the program solves a few k-points and interpolates to the rest, and the search's trials take a coarser mesh. The other methods are such single points on r²SCAN's deciding structures, on 28 k-points, scaled to their own volume of Ir: PBEsol (360 eV, lengths × 0.9959) and RPBE (360 eV, lengths × 1.011). Lengths, charges and moments are r²SCAN's. A route is a chain of hops that carries Rh on without end, at least partly along the named direction, and its migration barrier is its highest point over that defect's lowest form. A guest and its vacancy or extra atom travel together, within about half the cell's width, so routes on which they part are left out. Each activation energy counts from the lowest state in its own cell, so where the boundary binds the mover it can have a higher one than the crystal and still carry more. An activation energy adds the cost of forming that defect from the lowest state of Rh in the same cell, with the host's atoms taken from or given to the perfect crystal.", "known_errors": "In random cases without a gap, a second search, twice as hard and on another potential, changed the easiest direction's value by 0.03 eV on average (2% of the mean value), and by over 0.1 eV in 4 of 32, and the other direction's by 0.02 eV on average (1% of the mean value), and by over 0.1 eV in 3 of 32. In tests, mostly of metals' grain boundaries, a new search in a cell of about twice the area changed the easiest direction's value by 0.15 eV on average (8% of the mean value), and by over 0.1 eV in 7 of 12, and the other direction's by 0.13 eV on average (6% of the mean value), and by over 0.1 eV in 3 of 11. One ordered boundary or interface at 0 K isn't a real one, which is more disordered and has many routes.", "lab_check": "This sort missed its lab check, of activation energies in metals. Differences between guests in one metal were off by 0.41 eV, or 148% of their measured size. Differences between metals' self-diffusion were off by 0.50 eV, or 54% of their measured size. Most guests' measurements are of the triple product, which includes segregation, and were compared with the route's top over the guest in the perfect crystal. The median of three of our higher-energy boundaries stood for a polycrystal. Each was taken in its easiest direction, though a real polycrystal needs the harder ones too.", "clean_boundary": {"method": "r²SCAN", "crystal": "fcc", "sigma": 11, "disorientation_deg": 50.48, "energy_J_m2": 0.605, "excess_volume_A": 0.13, "work_of_separation_J_m2": 5.66, "roomiest_hole_radius_A": 2.08, "roomiest_hole_radius_in_the_bulk_A": 1.92, "repeat_in_coincidence_cells": 1, "found_by": "A search of 2,755 trials on interatomic potentials, ranked by the learned PET-MAD, varied the grains' slide, the boundary's number of atoms and its repeat, at the crystal's composition. r²SCAN relaxed the lowest candidates, and this is the lowest of those that ended soundly, or the simplest that ties with it."}, "in_the_perfect_crystal": [{"defect": "Rh on a site", "searched": {"PET-MAD": {"starts": 5, "forms": 1}, "r²SCAN": {"forms": 1}}, "forms": [{"form": "A", "Rh": {"neighbours_A": {"Ir": [2.72, 2.72, 2.72, 2.72, 2.72, 2.72, 2.72, 2.72, 2.72, 2.72, 2.72, 2.72]}, "next_atom_beyond_those_A": 3.84, "Voronoi_volume_A3": 14.2, "from_the_nearest_Ir_site_A": 0.0, "Bader_charge_e": 0.13}, "over_the_lowest_form_eV": {"r²SCAN": 0.0}}], "lowest_form_over_the_lowest_state_of_Rh_here_eV": {"r²SCAN": 0.0, "PBEsol": 0.0, "RPBE": 0.0}}, {"defect": "Rh in place of Ir, with one Ir vacancy", "searched": {"PET-MAD": {"starts": 20, "forms": 6, "paths": 17}, "r²SCAN": {"forms": 8, "paths": 2, "further_tops_looked_at": 3}}, "forms": [{"form": "A", "Rh": {"neighbours_A": {"Ir": [2.72, 2.72, 2.72, 2.72, 2.72, 2.72, 2.72, 2.72, 2.73, 2.73, 2.74, 2.74]}, "next_atom_beyond_those_A": 3.84, "Voronoi_volume_A3": 14.3, "from_the_nearest_Ir_site_A": 0.0, "Bader_charge_e": 0.13}, "emptiest_Ir_site_before_it_was_emptied": {"neighbours_A": {"Ir": [2.72, 2.72, 2.72, 2.72, 2.72, 2.72, 2.72, 2.72, 2.72, 2.72, 2.72, 2.72]}, "next_atom_beyond_those_A": 3.84, "Voronoi_volume_A3": 14.2}, "nearest_atom_to_that_site_now_A": 2.67, "Rh_to_that_A": 4.7, "over_the_lowest_form_eV": {"r²SCAN": 0.0}}, {"form": "B", "Rh": {"neighbours_A": {"Ir": [2.72, 2.72, 2.72, 2.72, 2.72, 2.72, 2.72, 2.72, 2.72, 2.72, 2.72, 2.72]}, "next_atom_beyond_those_A": 3.84, "Voronoi_volume_A3": 14.2, "from_the_nearest_Ir_site_A": 0.0, "Bader_charge_e": 0.14}, "emptiest_Ir_site_before_it_was_emptied": {"neighbours_A": {"Ir": [2.72, 2.72, 2.72, 2.72, 2.72, 2.72, 2.72, 2.72, 2.72, 2.72, 2.72, 2.72]}, "next_atom_beyond_those_A": 3.84, "Voronoi_volume_A3": 14.2}, "nearest_atom_to_that_site_now_A": 2.68, "Rh_to_that_A": 6.66, "over_the_lowest_form_eV": {"r²SCAN": 0.02}}, {"form": "C", "Rh": {"neighbours_A": {"Ir": [2.68, 2.68, 2.68, 2.68, 2.7, 2.7, 2.74, 2.74, 2.74, 2.74, 2.77]}, "next_atom_beyond_those_A": 3.77, "Voronoi_volume_A3": 15.3, "from_the_nearest_Ir_site_A": 0.05, "Bader_charge_e": 0.14}, "emptiest_Ir_site_before_it_was_emptied": {"neighbours_A": {"Ir": [2.72, 2.72, 2.72, 2.72, 2.72, 2.72, 2.72, 2.72, 2.72, 2.72, 2.72, 2.72]}, "next_atom_beyond_those_A": 3.84, "Voronoi_volume_A3": 14.2}, "nearest_atom_to_that_site_now_A": 2.67, "Rh_to_that_A": 2.67, "over_the_lowest_form_eV": {"r²SCAN": 0.05}}, {"form": "D", "Rh": {"neighbours_A": {"Ir": [2.7, 2.7, 2.7, 2.71, 2.72, 2.72, 2.72, 2.72, 2.74, 2.74, 2.74, 2.74]}, "next_atom_beyond_those_A": 3.83, "Voronoi_volume_A3": 14.2, "from_the_nearest_Ir_site_A": 0.02, "Bader_charge_e": 0.12}, "emptiest_Ir_site_before_it_was_emptied": {"neighbours_A": {"Ir": [2.72, 2.72, 2.72, 2.72, 2.72, 2.72, 2.72, 2.72, 2.72, 2.72, 2.72, 2.72]}, "next_atom_beyond_those_A": 3.84, "Voronoi_volume_A3": 14.2}, "nearest_atom_to_that_site_now_A": 2.68, "Rh_to_that_A": 3.82, "over_the_lowest_form_eV": {"r²SCAN": 0.05}}, {"form": "E", "Rh": {"neighbours_A": {"Ir": [2.72, 2.72, 2.72, 2.72, 2.72, 2.72, 2.72, 2.72, 2.73, 2.73, 2.73, 2.73]}, "next_atom_beyond_those_A": 3.84, "Voronoi_volume_A3": 14.3, "from_the_nearest_Ir_site_A": 0.0, "Bader_charge_e": 0.14}, "emptiest_Ir_site_before_it_was_emptied": {"neighbours_A": {"Ir": [2.72, 2.72, 2.72, 2.72, 2.72, 2.72, 2.72, 2.72, 2.72, 2.72, 2.72, 2.72]}, "next_atom_beyond_those_A": 3.84, "Voronoi_volume_A3": 14.2}, "nearest_atom_to_that_site_now_A": 2.68, "Rh_to_that_A": 8.16, "over_the_lowest_form_eV": {"r²SCAN": 0.05}}], "lowest_form_over_the_lowest_state_of_Rh_here_eV": {"r²SCAN": 1.66, "PBEsol": 1.9, "RPBE": 1.57}, "main_hops": [{"hop": 1, "between_forms": ["C", "C"], "atoms_that_move_A": [["Rh", 2.61]], "Rh_at_the_top": {"neighbours_A": {"Ir": [2.49, 2.49, 2.49, 2.49, 2.92, 2.92, 2.93, 2.93]}, "next_atom_beyond_those_A": 3.58, "Voronoi_volume_A3": 17.7, "Bader_charge_e": 0.2}, "top_over_its_two_ends_eV": {"r²SCAN": [2.26, 2.26]}, "top_over_the_lowest_form_eV": {"r²SCAN": 2.31}}, {"hop": 2, "between_forms": ["C", "D"], "atoms_that_move_A": [["Ir", 2.63]], "Ir_at_the_top": {"neighbours_A": {"Ir": [2.48, 2.49, 2.49, 2.49, 2.88, 2.9, 2.93], "Rh": [2.91]}, "next_atom_beyond_those_A": 3.58, "Voronoi_volume_A3": 17.7, "Bader_charge_e": 0.08}, "top_over_its_two_ends_eV": {"r²SCAN": [2.62, 2.62]}, "top_over_the_lowest_form_eV": {"r²SCAN": 2.67}}], "lowest_route_in_any_direction": {"hops_in_a_repeat": 7, "repeat_A": 2.72, "highest_hop": 2, "migration_barrier_eV": {"r²SCAN": 2.67, "PBEsol": 2.81, "RPBE": 2.49}}}, {"defect": "Rh as an interstitial, or on a site beside an interstitial Ir atom", "not_calculated": "The learned potential put this defect's forms, and any routes that it found, over 1 eV above another's."}], "at_the_boundary": [{"defect": "Rh on a site", "searched": {"PET-MAD": {"starts": 20, "forms": 4}, "r²SCAN": {"forms": 4}}, "forms": [{"form": "A", "Rh": {"height_A": 0.0, "neighbours_A": {"Ir": [2.72, 2.72, 2.74, 2.74, 2.75, 2.75, 2.77, 2.77, 2.77, 2.77, 2.78, 2.79]}, "next_atom_beyond_those_A": 3.88, "Voronoi_volume_A3": 15.1, "from_the_nearest_Ir_site_A": 0.01, "Bader_charge_e": 0.12}, "over_the_lowest_form_eV": {"r²SCAN": 0.0}}, {"form": "B", "Rh": {"height_A": 3.56, "neighbours_A": {"Ir": [2.67, 2.67, 2.7, 2.71, 2.71, 2.71, 2.72, 2.72, 2.72, 2.74, 2.75, 2.75]}, "next_atom_beyond_those_A": 3.82, "Voronoi_volume_A3": 14.1, "from_the_nearest_Ir_site_A": 0.01, "Bader_charge_e": 0.13}, "over_the_lowest_form_eV": {"r²SCAN": 0.03}}, {"form": "C", "Rh": {"height_A": 2.35, "neighbours_A": {"Ir": [2.67, 2.67, 2.69, 2.72, 2.72, 2.74, 2.74, 2.74, 2.74, 2.75, 2.75, 2.75]}, "next_atom_beyond_those_A": 3.81, "Voronoi_volume_A3": 14.3, "from_the_nearest_Ir_site_A": 0.01, "Bader_charge_e": 0.13}, "over_the_lowest_form_eV": {"r²SCAN": 0.06}}], "lowest_form_over_the_lowest_state_of_Rh_here_eV": {"r²SCAN": 0.0, "PBEsol": 0.0, "RPBE": 0.0}}, {"defect": "Rh in place of Ir, with one Ir vacancy", "searched": {"PET-MAD": {"starts": 103, "forms": 93, "paths": 334}, "r²SCAN": {"forms": 27, "paths": 15, "further_tops_looked_at": 9}}, "forms": [{"form": "A", "Rh": {"height_A": 1.17, "neighbours_A": {"Ir": [2.69, 2.69, 2.71, 2.71, 2.71, 2.72, 2.72, 2.74, 2.76, 2.76]}, "next_atom_beyond_those_A": 3.64, "Voronoi_volume_A3": 16.9, "from_the_nearest_Ir_site_A": 0.13, "Bader_charge_e": 0.17}, "emptiest_Ir_site_before_it_was_emptied": {"height_A": 1.29, "neighbours_A": {"Ir": [2.58, 2.67, 2.67, 2.67, 2.67, 2.68, 2.72, 2.72, 2.76, 2.76, 2.8]}, "next_atom_beyond_those_A": 3.75, "Voronoi_volume_A3": 14.6}, "nearest_atom_to_that_site_now_A": 2.46, "Rh_to_that_A": 2.46, "over_the_lowest_form_eV": {"r²SCAN": 0.0}}, {"form": "B", "Rh": {"height_A": 0.01, "neighbours_A": {"Ir": [2.71, 2.72, 2.73, 2.74, 2.75, 2.76, 2.76, 2.77, 2.77, 2.78, 2.78, 2.82]}, "next_atom_beyond_those_A": 3.87, "Voronoi_volume_A3": 15.1, "from_the_nearest_Ir_site_A": 0.02, "Bader_charge_e": 0.12}, "emptiest_Ir_site_before_it_was_emptied": {"height_A": 3.56, "neighbours_A": {"Ir": [2.67, 2.67, 2.7, 2.71, 2.71, 2.72, 2.72, 2.72, 2.72, 2.74, 2.74, 2.74]}, "next_atom_beyond_those_A": 3.83, "Voronoi_volume_A3": 14.1}, "nearest_atom_to_that_site_now_A": 2.58, "Rh_to_that_A": 4.77, "over_the_lowest_form_eV": {"r²SCAN": 0.05}}, {"form": "C", "Rh": {"height_A": 0.02, "neighbours_A": {"Ir": [2.72, 2.73, 2.74, 2.74, 2.75, 2.76, 2.76, 2.76, 2.77, 2.78, 2.79, 2.81]}, "next_atom_beyond_those_A": 3.88, "Voronoi_volume_A3": 15.1, "from_the_nearest_Ir_site_A": 0.02, "Bader_charge_e": 0.12}, "emptiest_Ir_site_before_it_was_emptied": {"height_A": 3.56, "neighbours_A": {"Ir": [2.67, 2.67, 2.7, 2.71, 2.71, 2.72, 2.72, 2.72, 2.72, 2.74, 2.74, 2.74]}, "next_atom_beyond_those_A": 3.83, "Voronoi_volume_A3": 14.1}, "nearest_atom_to_that_site_now_A": 2.59, "Rh_to_that_A": 4.75, "over_the_lowest_form_eV": {"r²SCAN": 0.07}}, {"form": "D", "Rh": {"height_A": 1.3, "neighbours_A": {"Ir": [2.56, 2.64, 2.64, 2.66, 2.68, 2.69, 2.74, 2.76, 2.78, 2.78]}, "next_atom_beyond_those_A": 3.66, "Voronoi_volume_A3": 15.8, "from_the_nearest_Ir_site_A": 0.04, "Bader_charge_e": 0.14}, "emptiest_Ir_site_before_it_was_emptied": {"height_A": 1.29, "neighbours_A": {"Ir": [2.58, 2.67, 2.67, 2.67, 2.67, 2.68, 2.72, 2.72, 2.76, 2.76, 2.8]}, "next_atom_beyond_those_A": 3.75, "Voronoi_volume_A3": 14.6}, "nearest_atom_to_that_site_now_A": 2.49, "Rh_to_that_A": 2.68, "over_the_lowest_form_eV": {"r²SCAN": 0.08}}, {"form": "E", "Rh": {"height_A": 0.02, "neighbours_A": {"Ir": [2.71, 2.71, 2.71, 2.73, 2.73, 2.73, 2.74, 2.74, 2.76, 2.79, 2.82]}, "next_atom_beyond_those_A": 3.84, "Voronoi_volume_A3": 15.8, "from_the_nearest_Ir_site_A": 0.03, "Bader_charge_e": 0.12}, "emptiest_Ir_site_before_it_was_emptied": {"height_A": 1.29, "neighbours_A": {"Ir": [2.58, 2.67, 2.67, 2.67, 2.67, 2.68, 2.72, 2.72, 2.76, 2.76, 2.8]}, "next_atom_beyond_those_A": 3.75, "Voronoi_volume_A3": 14.6}, "nearest_atom_to_that_site_now_A": 2.5, "Rh_to_that_A": 2.74, "over_the_lowest_form_eV": {"r²SCAN": 0.1}}, {"form": "F", "Rh": {"height_A": 1.26, "neighbours_A": {"Ir": [2.56, 2.67, 2.68, 2.69, 2.69, 2.69, 2.71, 2.73, 2.74, 2.76, 2.78]}, "next_atom_beyond_those_A": 3.73, "Voronoi_volume_A3": 14.6, "from_the_nearest_Ir_site_A": 0.03, "Bader_charge_e": 0.13}, "emptiest_Ir_site_before_it_was_emptied": {"height_A": 1.29, "neighbours_A": {"Ir": [2.58, 2.67, 2.67, 2.67, 2.67, 2.68, 2.72, 2.72, 2.76, 2.76, 2.8]}, "next_atom_beyond_those_A": 3.75, "Voronoi_volume_A3": 14.6}, "nearest_atom_to_that_site_now_A": 2.5, "Rh_to_that_A": 3.72, "over_the_lowest_form_eV": {"r²SCAN": 0.11}}, {"form": "G", "Rh": {"height_A": 1.28, "neighbours_A": {"Ir": [2.57, 2.67, 2.68, 2.68, 2.68, 2.68, 2.74, 2.74, 2.75, 2.76, 2.79]}, "next_atom_beyond_those_A": 3.74, "Voronoi_volume_A3": 14.6, "from_the_nearest_Ir_site_A": 0.01, "Bader_charge_e": 0.13}, "emptiest_Ir_site_before_it_was_emptied": {"height_A": 0.0, "neighbours_A": {"Ir": [2.72, 2.72, 2.74, 2.74, 2.74, 2.74, 2.76, 2.76, 2.76, 2.76, 2.8, 2.8]}, "next_atom_beyond_those_A": 3.9, "Voronoi_volume_A3": 15.0}, "nearest_atom_to_that_site_now_A": 2.7, "Rh_to_that_A": 4.73, "over_the_lowest_form_eV": {"r²SCAN": 0.29}}, {"form": "H", "Rh": {"height_A": 1.26, "neighbours_A": {"Ir": [2.54, 2.66, 2.67, 2.67, 2.69, 2.69, 2.71, 2.74, 2.74, 2.8]}, "next_atom_beyond_those_A": 3.68, "Voronoi_volume_A3": 15.6, "from_the_nearest_Ir_site_A": 0.04, "Bader_charge_e": 0.13}, "emptiest_Ir_site_before_it_was_emptied": {"height_A": 0.0, "neighbours_A": {"Ir": [2.72, 2.72, 2.74, 2.74, 2.74, 2.74, 2.76, 2.76, 2.76, 2.76, 2.8, 2.8]}, "next_atom_beyond_those_A": 3.9, "Voronoi_volume_A3": 15.0}, "nearest_atom_to_that_site_now_A": 2.7, "Rh_to_that_A": 2.72, "over_the_lowest_form_eV": {"r²SCAN": 0.34}}, {"form": "I", "Rh": {"height_A": 1.26, "neighbours_A": {"Ir": [2.56, 2.67, 2.68, 2.68, 2.69, 2.69, 2.71, 2.72, 2.73, 2.77, 2.81]}, "next_atom_beyond_those_A": 3.73, "Voronoi_volume_A3": 14.6, "from_the_nearest_Ir_site_A": 0.05, "Bader_charge_e": 0.12}, "emptiest_Ir_site_before_it_was_emptied": {"height_A": 1.29, "neighbours_A": {"Ir": [2.58, 2.67, 2.67, 2.67, 2.67, 2.68, 2.72, 2.72, 2.76, 2.76, 2.8]}, "next_atom_beyond_those_A": 3.75, "Voronoi_volume_A3": 14.6}, "nearest_atom_to_that_site_now_A": 1.42, "Rh_to_that_A": 6.0, "host_atoms_well_off_their_sites": 1, "over_the_lowest_form_eV": {"r²SCAN": 1.14}}], "lowest_form_over_the_lowest_state_of_Rh_here_eV": {"r²SCAN": 1.42, "PBEsol": 1.65, "RPBE": 1.33}, "main_hops": [{"hop": 1, "between_forms": ["D", "D"], "atoms_that_move_A": [["Rh", 2.65]], "Rh_at_the_top": {"height_A": 1.05, "neighbours_A": {"Ir": [2.47, 2.53, 2.56, 2.6, 2.71, 2.76, 2.94, 3.05]}, "next_atom_beyond_those_A": 3.28, "Voronoi_volume_A3": 17.4, "Bader_charge_e": 0.18}, "top_over_its_two_ends_eV": {"r²SCAN": [0.91, 0.91]}, "top_over_the_lowest_form_eV": {"r²SCAN": 0.99}}, {"hop": 2, "between_forms": ["D", "one that isn't listed"], "atoms_that_move_A": [["Ir", 1.41]], "Ir_at_the_top": {"height_A": 1.05, "neighbours_A": {"Ir": [2.48, 2.53, 2.57, 2.59, 2.69, 2.75, 2.9, 3.07]}, "next_atom_beyond_those_A": 3.28, "Voronoi_volume_A3": 17.3, "Bader_charge_e": 0.06}, "top_over_the_lowest_form_eV": {"r²SCAN": 1.2}}, {"hop": 3, "between_forms": ["one that isn't listed", "one that isn't listed"], "atoms_that_move_A": [["Ir", 2.41]], "Ir_at_the_top": {"height_A": 0.0, "neighbours_A": {"Ir": [2.5, 2.57, 2.57, 2.89, 2.89, 2.91, 2.91]}, "next_atom_beyond_those_A": 3.34, "Voronoi_volume_A3": 18.6, "Bader_charge_e": 0.11}, "top_over_the_lowest_form_eV": {"r²SCAN": 1.23}}, {"hop": 4, "between_forms": ["one that isn't listed", "I"], "atoms_that_move_A": [["Ir", 1.4]], "Ir_at_the_top": {"height_A": 1.04, "neighbours_A": {"Ir": [2.48, 2.54, 2.57, 2.59, 2.69, 2.73, 2.92, 3.05]}, "next_atom_beyond_those_A": 3.29, "Voronoi_volume_A3": 17.3, "Bader_charge_e": 0.06}, "top_over_the_lowest_form_eV": {"r²SCAN": 1.24}}, {"hop": 5, "between_forms": ["I", "F"], "atoms_that_move_A": [["Ir", 1.41]], "Ir_at_the_top": {"height_A": 1.04, "neighbours_A": {"Ir": [2.47, 2.53, 2.57, 2.6, 2.69, 2.73, 2.92, 3.06]}, "next_atom_beyond_those_A": 3.28, "Voronoi_volume_A3": 17.3, "Bader_charge_e": 0.06}, "top_over_its_two_ends_eV": {"r²SCAN": [0.1, 1.13]}, "top_over_the_lowest_form_eV": {"r²SCAN": 1.24}}, {"hop": 6, "between_forms": ["E", "H"], "atoms_that_move_A": [["Rh", 2.7]], "Rh_at_the_top": {"height_A": 0.76, "neighbours_A": {"Ir": [2.4, 2.43, 2.47, 2.63, 2.81, 2.87, 2.87]}, "next_atom_beyond_those_A": 3.37, "Voronoi_volume_A3": 18.1, "Bader_charge_e": 0.18}, "top_over_its_two_ends_eV": {"r²SCAN": [2.07, 1.82]}, "top_over_the_lowest_form_eV": {"r²SCAN": 2.16}}, {"hop": 7, "between_forms": ["one that isn't listed", "one that isn't listed"], "atoms_that_move_A": [["Ir", 2.76]], "Ir_at_the_top": {"height_A": 0.7, "neighbours_A": {"Ir": [2.38, 2.48, 2.48, 2.84, 2.85, 3.03], "Rh": [3.02]}, "next_atom_beyond_those_A": 3.47, "Voronoi_volume_A3": 18.6, "Bader_charge_e": 0.1}, "top_over_the_lowest_form_eV": {"r²SCAN": 2.32}}, {"hop": 8, "between_forms": ["D", "one that isn't listed"], "atoms_that_move_A": [["Ir", 2.76]], "Ir_at_the_top": {"height_A": 0.72, "neighbours_A": {"Ir": [2.38, 2.48, 2.48]}, "next_atom_beyond_those_A": 2.83, "Voronoi_volume_A3": 18.6, "Bader_charge_e": 0.09}, "top_over_the_lowest_form_eV": {"r²SCAN": 2.35}}, {"hop": 9, "between_forms": ["E", "one that isn't listed"], "atoms_that_move_A": [["Ir", 2.71]], "Ir_at_the_top": {"height_A": 0.77, "neighbours_A": {"Ir": [2.42, 2.42, 2.46, 2.79, 2.87, 2.87], "Rh": [2.62]}, "next_atom_beyond_those_A": 3.38, "Voronoi_volume_A3": 18.1, "Bader_charge_e": 0.05}, "top_over_the_lowest_form_eV": {"r²SCAN": 2.36}}, {"hop": 10, "between_forms": ["D", "G"], "atoms_that_move_A": [["Ir", 2.71]], "Ir_at_the_top": {"height_A": 0.77, "neighbours_A": {"Ir": [2.42, 2.42, 2.46, 2.62, 2.79, 2.86, 2.87]}, "next_atom_beyond_those_A": 3.39, "Voronoi_volume_A3": 18.1, "Bader_charge_e": 0.07}, "top_over_its_two_ends_eV": {"r²SCAN": [2.32, 2.11]}, "top_over_the_lowest_form_eV": {"r²SCAN": 2.39}}], "lowest_route_along_[1-10]": {"hops_in_a_repeat": 13, "repeat_A": {"[1-10]": 2.72, "[33-2]": 0.0}, "highest_hop": 5, "migration_barrier_eV": {"r²SCAN": 1.24, "PBEsol": 1.25, "RPBE": 1.16}}, "lowest_route_along_[33-2]": {"hops_in_a_repeat": 10, "repeat_A": {"[1-10]": 1.36, "[33-2]": 4.51}, "highest_hop": 10, "migration_barrier_eV": {"r²SCAN": 2.39, "PBEsol": 2.52, "RPBE": 2.22}}}, {"defect": "Rh as an interstitial, or on a site beside an interstitial Ir atom", "not_calculated": "The learned potential put this defect's forms, and any routes that it found, over 1 eV above another's."}], "result": {"in the perfect crystal": {"carried_in_r²SCAN_by": "Rh in place of Ir, with one Ir vacancy", "activation_energy_eV": {"r²SCAN": 4.33, "PBEsol": 4.71, "RPBE": 4.06}}, "along [1-10]": {"carried_in_r²SCAN_by": "Rh in place of Ir, with one Ir vacancy", "activation_energy_eV": {"r²SCAN": 2.66, "PBEsol": 2.9, "RPBE": 2.49}}, "along [33-2]": {"carried_in_r²SCAN_by": "Rh in place of Ir, with one Ir vacancy", "activation_energy_eV": {"r²SCAN": 3.81, "PBEsol": 4.17, "RPBE": 3.55}}, "segregation_energy_eV_negative_if_bound": {"r²SCAN": -0.04, "PBEsol": -0.03, "RPBE": -0.04}, "easiest_top_over_the_lowest_state_in_the_perfect_crystal_eV": {"r²SCAN": 2.62, "PBEsol": 2.87, "RPBE": 2.45}, "easiest_direction_less_the_perfect_crystal_eV": {"r²SCAN": -1.67, "PBEsol": -1.8, "RPBE": -1.57}, "agreement": "The methods agree on the sign. In r²SCAN, PBEsol and RPBE the activation energy is lower along the boundary. They span 0.23 eV, or 13% of the largest.", "with_the_segregation_energy_counted": {"about": "That difference plus the segregation energy is the change in the activation energy of the flux of Rh, while it's dilute and in equilibrium with the perfect crystal. A strongly bound one soon fills its sites, and then gains less.", "easiest_direction_less_the_perfect_crystal_eV": {"r²SCAN": -1.71, "PBEsol": -1.84, "RPBE": -1.62}, "agreement": "The methods agree on the sign. In r²SCAN, PBEsol and RPBE that flux has a lower activation energy along the boundary. They span 0.22 eV, or 12% of the largest."}, "log10_rates": {"about": "The common logarithm of (kT/h) exp(−E/kT), per second, with that activation energy as E. The prefactor is assumed, and entropies and correlation are left out, so it may be off by a few powers of ten.", "at_100_C": {"easiest direction": {"r²SCAN": -23.0, "PBEsol": -26.3, "RPBE": -20.7, "spread": 5.6}, "perfect crystal": {"r²SCAN": -45.6, "PBEsol": -50.7, "RPBE": -41.9, "spread": 8.8}}, "at_400_C": {"easiest direction": {"r²SCAN": -6.8, "PBEsol": -8.6, "RPBE": -5.5, "spread": 3.1}, "perfect crystal": {"r²SCAN": -19.3, "PBEsol": -22.1, "RPBE": -17.2, "spread": 4.9}}}}, "structures": {"of": "Rh in place of Ir, with one Ir vacancy, at the boundary, relaxed in r²SCAN", "cell_A": [[9.5158, -4.5086, 0.0], [0.0, 9.0173, 0.0], [0.0, 0.0, 25.7641]], "boundary_at_z_A": 12.88, "symbols": "Ir Ir Ir Ir Ir Ir Ir Ir Ir Ir Ir Ir Ir Ir Ir Ir Ir Ir Ir Ir Ir Ir Ir Ir Ir Ir Ir Ir Ir Ir Ir Ir Ir Ir Ir Ir Ir Ir Ir Ir Ir Ir Ir Ir Ir Ir Ir Ir Ir Ir Ir Ir Ir Ir Ir Ir Ir Ir Ir Ir Ir Ir Ir Ir Ir Ir Ir Ir Ir Ir Ir Ir Ir Ir Ir Ir Ir Ir Ir Ir Ir Ir Ir Ir Ir Ir Ir Ir Ir Ir Ir Ir Ir Ir Ir Ir Ir Ir Ir Ir Ir Ir Ir Ir Ir Ir Ir Ir Ir Ir Ir Ir Ir Ir Ir Ir Ir Ir Ir Ir Ir Ir Ir Ir Ir Ir Ir Ir Ir Ir Ir Ir Ir Ir Ir Ir Ir Ir Ir Ir Ir Ir Ir Ir Ir Ir Ir Ir Ir Ir Ir Ir Rh", "lowest_form_A": [[0.68, 2.23, 0.0], [2.04, 0.2, 1.29], [2.04, 0.2, 24.47], [2.04, 6.74, 0.0], [3.4, 4.71, 1.29], [3.4, 4.71, 24.47], [3.4, 2.23, 0.0], [4.76, 0.2, 1.29], [4.76, 0.2, 24.47], [4.76, 6.74, 0.0], [6.12, 4.71, 1.29], [6.12, 4.71, 24.47], [6.12, 2.23, 0.0], [7.48, 0.2, 1.29], [7.48, 0.2, 24.47], [7.48, 6.74, 0.0], [8.84, 4.71, 1.29], [8.84, 4.71, 24.47], [8.84, 2.23, 0.0], [10.2, 0.2, 1.29], [10.2, 0.2, 24.47], [2.04, 2.67, 2.35], [0.68, 0.62, 3.56], [3.4, 3.07, 4.7], [2.04, 1.02, 5.87], [2.04, 3.48, 7.04], [0.69, 1.44, 8.2], [3.39, 3.89, 9.35], [2.04, 1.85, 10.58], [3.39, 2.29, 12.9], [2.04, 1.87, 15.2], [3.38, 3.89, 16.4], [0.69, 1.44, 17.57], [2.04, 3.48, 18.73], [2.04, 1.02, 19.89], [3.4, 3.07, 21.06], [0.68, 0.62, 22.2], [2.04, 2.67, 23.42], [3.4, 7.18, 2.35], [2.04, 5.13, 3.56], [4.76, 7.58, 4.7], [3.4, 5.53, 5.88], [3.4, 7.99, 7.03], [2.04, 5.94, 8.21], [4.76, 8.39, 9.33], [3.39, 6.35, 10.56], [3.4, 8.81, 11.6], [4.75, 6.76, 12.9], [3.41, 8.82, 14.17], [3.38, 6.32, 15.2], [4.75, 8.39, 16.43], [2.04, 5.95, 17.53], [3.4, 7.98, 18.74], [3.4, 5.53, 19.89], [4.76, 7.58, 21.06], [2.04, 5.12, 22.2], [3.4, 7.18, 23.42], [4.76, 2.67, 2.35], [3.4, 0.62, 3.56], [6.11, 3.07, 4.71], [4.76, 1.02, 5.87], [4.75, 3.48, 7.04], [3.4, 1.43, 8.2], [6.12, 3.89, 9.34], [4.75, 1.84, 10.55], [4.75, 4.3, 11.61], [6.12, 2.27, 12.88], [4.73, 4.3, 14.18], [4.73, 1.86, 15.21], [6.11, 3.89, 16.43], [3.39, 1.44, 17.57], [4.76, 3.48, 18.73], [4.76, 1.02, 19.9], [6.11, 3.07, 21.05], [3.4, 0.62, 22.2], [4.76, 2.67, 23.42], [6.12, 7.18, 2.35], [4.76, 5.13, 3.56], [7.48, 7.58, 4.71], [6.12, 5.53, 5.88], [6.12, 7.99, 7.02], [4.76, 5.94, 8.2], [7.48, 8.4, 9.34], [6.12, 6.34, 10.55], [6.12, 8.81, 11.6], [7.48, 6.78, 12.88], [6.12, 8.81, 14.18], [6.12, 6.34, 15.22], [7.49, 8.4, 16.43], [4.76, 5.94, 17.56], [6.12, 7.99, 18.74], [6.12, 5.53, 19.89], [7.49, 7.58, 21.05], [4.76, 5.13, 22.2], [6.12, 7.18, 23.42], [7.48, 2.67, 2.35], [6.12, 0.62, 3.56], [8.84, 3.07, 4.7], [7.48, 1.02, 5.88], [7.48, 3.48, 7.02], [6.12, 1.43, 8.2], [8.84, 3.88, 9.33], [7.48, 1.83, 10.55], [7.48, 4.3, 11.6], [8.86, 2.25, 12.9], [7.48, 4.3, 14.18], [7.48, 1.83, 15.22], [8.85, 3.88, 16.43], [6.11, 1.42, 17.56], [7.48, 3.48, 18.74], [7.48, 1.02, 19.89], [8.84, 3.07, 21.06], [6.12, 0.62, 22.2], [7.48, 2.67, 23.41], [8.84, 7.18, 2.35], [7.48, 5.13, 3.56], [10.2, 7.58, 4.7], [8.84, 5.53, 5.87], [8.85, 7.99, 7.04], [7.48, 5.94, 8.2], [10.21, 8.4, 9.35], [8.84, 6.35, 10.55], [8.85, 8.81, 11.62], [10.21, 6.8, 12.9], [8.87, 8.81, 14.18], [8.86, 6.37, 15.21], [10.22, 8.4, 16.4], [7.49, 5.93, 17.56], [8.84, 7.99, 18.73], [8.84, 5.53, 19.9], [10.2, 7.58, 21.06], [7.48, 5.13, 22.2], [8.84, 7.18, 23.42], [10.2, 2.67, 2.35], [8.84, 0.62, 3.56], [11.56, 3.07, 4.7], [10.2, 1.02, 5.87], [10.2, 3.48, 7.03], [8.84, 1.43, 8.2], [11.56, 3.89, 9.34], [10.2, 1.84, 10.56], [10.19, 4.3, 11.6], [11.56, 2.3, 12.88], [10.19, 4.31, 14.17], [10.22, 1.81, 15.2], [11.56, 3.89, 16.42], [8.84, 1.43, 17.56], [10.2, 3.48, 18.74], [10.2, 1.02, 19.89], [11.56, 3.07, 21.06], [8.84, 0.62, 22.2], [10.2, 2.67, 23.42], [2.04, 4.32, 11.72]], "top_of_the_easiest_route_A": [[0.68, 2.23, 0.0], [2.04, 0.2, 1.29], [2.04, 0.2, 24.47], [2.04, 6.74, 0.0], [3.4, 4.71, 1.29], [3.4, 4.71, 24.47], [3.4, 2.23, 0.0], [4.76, 0.2, 1.29], [4.76, 0.2, 24.47], [4.76, 6.74, 0.0], [6.12, 4.71, 1.29], [6.12, 4.71, 24.47], [6.12, 2.23, 0.0], [7.48, 0.2, 1.29], [7.48, 0.2, 24.47], [7.48, 6.74, 0.0], [8.84, 4.71, 1.29], [8.84, 4.71, 24.47], [8.84, 2.23, 0.0], [10.2, 0.2, 1.29], [10.2, 0.2, 24.47], [2.04, 2.66, 2.35], [0.68, 0.61, 3.56], [3.41, 3.06, 4.7], [2.05, 1.01, 5.87], [2.06, 3.46, 7.03], [0.7, 1.41, 8.2], [3.43, 3.86, 9.36], [2.06, 1.8, 10.55], [3.38, 2.27, 12.9], [2.06, 4.32, 14.18], [2.05, 1.88, 15.21], [3.4, 3.92, 16.41], [0.68, 1.45, 17.56], [2.03, 3.51, 18.74], [2.04, 1.04, 19.9], [3.4, 3.09, 21.06], [0.68, 0.63, 22.2], [2.04, 2.68, 23.42], [3.4, 7.17, 2.35], [2.04, 5.12, 3.56], [4.76, 7.56, 4.7], [3.41, 5.51, 5.88], [3.41, 7.96, 7.02], [2.06, 5.91, 8.21], [4.77, 8.36, 9.34], [3.42, 6.3, 10.57], [3.41, 8.76, 11.6], [4.77, 6.75, 12.9], [3.4, 8.84, 14.17], [3.38, 6.35, 15.22], [4.74, 8.46, 16.44], [2.01, 5.96, 17.56], [3.39, 8.02, 18.75], [3.39, 5.55, 19.89], [4.75, 7.59, 21.06], [2.03, 5.14, 22.2], [3.4, 7.18, 23.42], [4.76, 2.66, 2.35], [3.4, 0.61, 3.56], [6.12, 3.06, 4.71], [4.77, 1.01, 5.87], [4.77, 3.46, 7.05], [3.41, 1.41, 8.2], [6.14, 3.86, 9.36], [4.75, 1.81, 10.56], [4.83, 4.26, 11.76], [6.09, 2.15, 12.83], [4.76, 1.91, 15.21], [6.09, 3.93, 16.44], [3.39, 1.48, 17.57], [4.75, 3.51, 18.73], [4.75, 1.05, 19.9], [6.11, 3.08, 21.07], [3.4, 0.63, 22.2], [4.76, 2.68, 23.42], [6.12, 7.17, 2.35], [4.76, 5.12, 3.56], [7.48, 7.56, 4.7], [6.13, 5.52, 5.88], [6.13, 7.97, 7.02], [4.77, 5.92, 8.21], [7.5, 8.36, 9.33], [6.12, 6.3, 10.55], [6.14, 8.75, 11.59], [7.47, 6.73, 12.91], [6.1, 8.85, 14.17], [6.49, 4.44, 13.92], [7.46, 8.44, 16.42], [4.73, 5.99, 17.56], [6.11, 8.02, 18.75], [6.11, 5.55, 19.89], [7.47, 7.59, 21.06], [4.75, 5.14, 22.2], [6.12, 7.18, 23.42], [7.48, 2.66, 2.35], [6.12, 0.61, 3.56], [8.84, 3.06, 4.7], [7.49, 1.0, 5.87], [7.48, 3.46, 7.04], [6.12, 1.4, 8.2], [8.87, 3.85, 9.32], [7.49, 1.79, 10.54], [7.52, 4.25, 11.62], [8.87, 2.26, 12.87], [6.08, 6.44, 15.32], [7.44, 1.97, 15.15], [8.82, 3.92, 16.42], [6.11, 1.49, 17.57], [7.47, 3.51, 18.73], [7.47, 1.05, 19.9], [8.83, 3.09, 21.06], [6.12, 0.63, 22.2], [7.48, 2.68, 23.42], [8.84, 7.17, 2.35], [7.48, 5.12, 3.56], [10.2, 7.56, 4.7], [8.85, 5.51, 5.88], [8.85, 7.96, 7.03], [7.49, 5.91, 8.2], [10.22, 8.37, 9.34], [8.86, 6.32, 10.55], [8.85, 8.77, 11.6], [10.19, 6.76, 12.91], [8.82, 8.84, 14.16], [8.82, 6.34, 15.22], [10.17, 8.41, 16.42], [7.48, 5.98, 17.56], [8.83, 8.02, 18.74], [8.83, 5.55, 19.89], [10.2, 7.6, 21.05], [7.48, 5.14, 22.2], [8.84, 7.18, 23.42], [10.2, 2.66, 2.35], [8.84, 0.61, 3.56], [11.56, 3.06, 4.7], [10.21, 1.0, 5.87], [10.21, 3.45, 7.01], [8.85, 1.4, 8.19], [11.57, 3.86, 9.34], [10.21, 1.81, 10.54], [10.2, 4.26, 11.6], [11.57, 2.25, 12.91], [10.18, 4.32, 14.18], [10.16, 1.87, 15.21], [11.55, 3.91, 16.43], [8.82, 1.46, 17.56], [10.18, 3.51, 18.73], [10.18, 1.04, 19.89], [11.54, 3.09, 21.05], [8.83, 0.63, 22.2], [10.19, 2.68, 23.42], [2.06, 4.27, 11.63]]}, "run_times": ["search for forms and paths on the learned potential PET-MAD, 16 runs (107 to 154 atoms): 2 to 2,254 s each on 8 vCPUs (AMD EPYC, Intel Xeon).", "search for forms and paths on the learned potential PET-MAD, 2 runs (153 to 155 atoms): 1,693 to 6,213 s each on 16 vCPUs (AMD EPYC).", "force constants on the learned potential PET-MAD, from which DFT's optimiser starts, 17 runs (153 to 154 atoms): 50 to 282 s each on 8 vCPUs (AMD EPYC, Intel Xeon).", "r²SCAN relaxations of forms, paths and saddles in the DFT code, 19 runs (153 to 154 atoms): 13 to 129 s each on one H100.", "r²SCAN single point, with a search for lower electronic states, in the DFT code, 30 runs (107 to 154 atoms): 42 to 93 s each on one H100.", "PBEsol stresses of the perfect crystal, for its lattice, in the DFT code (1 atoms): 5 s on 16 vCPUs (AMD EPYC).", "PBEsol single point, with a search for lower electronic states, in the DFT code, 8 runs (153 to 154 atoms): 27 to 31 s each on one H100.", "RPBE stresses of the perfect crystal, for its lattice, in the DFT code (1 atoms): 5 s on 16 vCPUs (AMD EPYC).", "RPBE single point, with a search for lower electronic states, in the DFT code, 8 runs (153 to 154 atoms): 26 to 36 s each on one H100.", "r²SCAN single point, with a search for lower electronic states, in the DFT code, 2 runs (108 to 154 atoms): 49 to 67 s each on one H200.", "PBEsol single point, with a search for lower electronic states, in the DFT code (154 atoms): 477 s on 16 vCPUs (AMD EPYC).", "RPBE single point, with a search for lower electronic states, in the DFT code (154 atoms): 971 s on 16 vCPUs (AMD EPYC 9755).", "r²SCAN relaxations of forms, paths and saddles in the DFT code, 10 runs (107 to 108 atoms): 342 to 1,421 s each on 8 vCPUs (AMD EPYC 9755).", "PBEsol single point, with a search for lower electronic states, in the DFT code, 5 runs (107 to 108 atoms): 206 to 342 s each on 8 vCPUs (AMD EPYC, AMD EPYC 9755).", "RPBE single point, with a search for lower electronic states, in the DFT code, 5 runs (107 to 108 atoms): 249 to 523 s each on 8 vCPUs (AMD EPYC, AMD EPYC 9755)."]}